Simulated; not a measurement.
{"formula": "ScHf4Co5", "space_group": "P4/mmm", "property": "Bader charges", "method": {"name": "r²SCAN, with Bader's analysis of the density", "program": "our DFT code", "known_error": "In our tests on over 100 crystals, our DFT code's and VASP's mean charges of an element differed by 0.01 e in the median, and by about 0.3 e at most, in perchlorates, where our DFT code's match a calculation with all the electrons."}, "notes": ["Sites are numbered by element in the order of the structure's list, and are given only where an element's atoms differ by 0.05 e or more.", "A Bader charge is not an oxidation state: in a salt it's usually smaller, and in an alloy it also counts how the atoms share the space.", "Our own script averages the atoms' charges, and gives any maximum of the density on a bond between two like atoms of a non-metal or metalloid to those atoms.", "Electrons between the atoms, as in an electride, count as an atom's unless the density has a maximum there.", "The values leave out spin–orbit coupling.", "The remaining notes are on the crystal's structure and ground state.", "r²SCAN puts the magnetic metals Cr, Fe and Co too low in energy beside many of their compounds, so one that has been made can seem unstable, most of all where that element is among its competing phases.", "r²SCAN can give a metal moments that are too large, or that the real one lacks, and can choose the wrong order."], "values": {"mean_charges_e": {"Sc": 1.47, "Hf": 1.38, "Co": -1.4}, "charges_of_unlike_sites_e": {"Co1": -1.37, "Co2": -1.46, "Co3": -1.35}, "mean_basin_volumes_Å3": {"Sc": 11.0, "Hf": 14.0, "Co": 18.3}}, "structure": {"cell": {"a": 3.167, "c": 15.832}, "sites": [["Sc", "1a", 0, 0, 0], ["Hf", "2g", 0, 0, 0.1988], ["Hf", "2g", 0, 0, 0.3997], ["Co", "1d", 0.5, 0.5, 0.5], ["Co", "2h", 0.5, 0.5, 0.105], ["Co", "2h", 0.5, 0.5, 0.3011]], "relaxed_in": "r²SCAN", "starting_structure": "a calculated one from the Alexandria database"}, "ground_state": {"method": "r²SCAN", "program": "our DFT code", "energy_above_hull_meV_per_atom": 3, "magnetic_order": "ferromagnetic"}, "run_times": {"this_property": ["Our DFT code, r²SCAN single point with Bader charges (10 atoms, 576 k-points, spin-polarised): 29 s on 16 vCPUs (AMD EPYC)."]}}